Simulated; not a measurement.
{"formula": "SiC", "space_group": "F-43m", "property": "point defect", "of": {"defect": "S on C's site"}, "method": {"name": "r²SCAN supercell at one k-point, searched from several starting structures in PBEsol, corrected for its size, and set against HSE06's band edges, with the energies of the states that are stable or nearly so from a larger supercell of 144 atoms", "program": "VASP 6.6.1, with our DFT code for the band edges and the permittivity, and pydefect 0.10.1 for the correction", "known_error": "This sort of defect wasn't checked systematically, but donors' levels deeper than 0.1 eV were 0.4 eV from measured ones on average, and anion vacancies' 0.6 eV; formation energies were 0.5 eV off for Schottky and Frenkel pairs, nearly all in halides, and a like calculation of neutral oxygen vacancies was 0.8 eV off; those tests had no larger supercell."}, "notes": ["Charges from +2 to 0 were calculated, in a supercell of 72 atoms whose images lie 9.7 Å apart. There, at one mean-value k-point, away from Γ, VASP relaxed nine defect structures with PBEsol, and then, with r²SCAN, the best at each charge that the defect held. A relaxation stops, often at its first step in the second functional, once it is predicted to gain under 4 meV more in the first or 8 meV in the second, and that gain is counted. One that runs out of steps may have up to 50 meV left. The size correction (after Kumagai and Oba) uses a static permittivity of 9.8.", "Only the nearest neighbours are listed, so longer bonds may be left out.", "The remaining notes are on the crystal's structure and ground state.", "The gap in r²SCAN is typically 20 to 30% too narrow, by our tests."], "caution": "Some of these results are doubtful; see the notes after them.", "values": {"host_band_gap_eV": 2.23, "stable_charges": [2, 1, 0], "further_charges_may_be_stable": true, "transition_levels": [{"charges": "+2/+1", "above_valence_band_eV": 2.01, "below_conduction_band_eV": 0.22}, {"charges": "+1/0", "above_valence_band_eV": null, "below_conduction_band_eV": null}], "formation_energy_with_fermi_level_at_valence_band_top_eV": {"+2": -0.79, "+1": 1.22, "0": null}, "formation_energy_with_fermi_level_in_mid_gap_eV": 1.44, "growth_for_these_energies": {"favours_the_defect": "most", "chemical_potentials_from_elements_at_0_K_eV": {"S": -1.14, "C": -0.6}, "in_equilibrium_with": ["elemental Si", "solid SiS₂ from the Materials Project"]}, "unpaired_electrons": {"+2": 0, "+1": 1}}, "structure": {"cell": {"a": 4.356}, "sites": [["Si", "4a", 0, 0, 0], ["C", "4c", 0.25, 0.25, 0.25]], "relaxed_in": "r²SCAN", "starting_structure": "a measured one from the Crystallography Open Database"}, "ground_state": {"method": "r²SCAN", "program": "our DFT code", "energy_above_hull_meV_per_atom": 0, "magnetic_order": "none"}, "notes_on_the_results": {"notes": ["Aligned by the mean electrostatic potential, HSE06's valence-band top lies 0.50 eV below r²SCAN's, and its conduction-band bottom 0.01 eV above r²SCAN's, whose gap is 1.72 eV with the supercell's settings. Unless it is said below, a deep level stays put while those edges move, so its depth changes by that edge's shift.", "With r²SCAN, VASP also relaxed the states that are stable or nearly so in a larger supercell, of 144 atoms whose images lie 12.7 Å apart, and corrected them likewise. That changed their energies by −0.05 eV at +2, −0.03 eV at +1 and −0.09 eV at 0. The results include those changes, while the structures, the relaxation that follows a capture and any other state's energy are the first cell's. Counting from the valence-band top, the first cell alone gave (+2/+1) at 1.99 eV; (+1/0) not settled.", "The level (+1/0) isn't given: a further electron may well be held like the one before it, but this method can't show how deeply. It isn't known whether the defect can turn negative. At a charge of +1 the electron has a wide orbital made of the band's own states, so that electron's energy is counted from the conduction-band bottom, and moves with it from r²SCAN to HSE06.", "At a charge of +2, it has 4 Si at 2.18 Å, where C had 4 Si at 1.89 Å. At a charge of +1, with one unpaired electron and 33% of the atoms' spin on four Si, one S and one C, it has 4 Si at 2.20 Å, where C had 4 Si at 1.89 Å.", "The following capture's numbers are only for information, and aren't settled, since a carrier has a wide orbital, which so small a cell confines. At a charge of +1 the defect can capture a hole from the valence-band top, which frees 2.01 eV. The atoms then move, by 0.3 amu^½ Å in mass-weighted distance, and give 0.13 eV to phonons, so the emission peaks at 1.88 eV. Of that relaxation, 0.06 eV is the correction for the cell's size, mostly for the ions' polarisation beyond it. The motion and its forces are only those within the cell. They relax too little within the cell for the phonons' energy to be told from noise, but by a classical estimate the band is 0.19 eV wide at half its height at 300 K. As it came, that energy is 78 meV, for a Huang–Rhys factor of 1.7, which is only for information. The two states' parabolas cross 6.7 eV up, which is the classical barrier to capture without light. Any error in HSE06's gap passes into these energies.", "These further numbers aren't settled. By r²SCAN's own states, at +2, +1 and 0, (+1/0) lies 0.07 eV inside the conduction band. A carrier in a wide orbital is counted from its band edge there, and moves with it from r²SCAN to HSE06. The energy of so spread an electron depends on the cell. At its one k-point, the perfect crystal's lowest empty level lies 0.70 eV above the conduction-band bottom.", "These numbers aren't settled, and are only for information. With the Fermi level at the valence-band top, the formation energy came out at 3.41 eV or less at a charge of 0. A bound isn't a run's energy, but that of the next charge with a weakly bound carrier added.", "With the Fermi level less than 0.40 eV above the valence-band top its energy is below zero, so it would form until it had pushed the Fermi level back. The supercell's shape and volume were held, and the strain around this S reaches its images, so the formation energies may be too high or too low.", "The functionals r²SCAN and HSE06 agree that this defect can turn positive (a donor level), and that it is stable at a charge of +2, +1 and 0. A level counts here however deep it is, and needn't dope the crystal. Further charges may be stable in each. No level has a value in two of them. These results aren't independent: the hybrid starts from r²SCAN's structures and spins and tries no other charge, and r²SCAN takes HSE06's band edges. The defect wasn't calculated in DD-RSH-CAM.", "Across a series of dopants on C's site in this crystal, r²SCAN, HSE06 and DD-RSH-CAM only partly agree on the trend of the levels that all three give as values. Among 7 dopants, 14 pairs of those levels have the same charges and lie at least 5% of the gap apart in some functional, and all three put 10 of these pairs in the same order. That leaves out any level that one of them doesn't settle, on which they may agree less. On whether a dopant can turn positive, negative, both or neither anywhere in the gap, they agree for 7 of the 7 whose stable charges all three give."]}, "run_times": {"this_property": ["Our DFT code, r²SCAN single point (2 atoms, 432 k-points): 3 s on 4 vCPUs (AMD EPYC).", "Our DFT code, HSE06 single point with band energies (2 atoms, 432 k-points, bands at 1 k-point): 4 s on 16 vCPUs (AMD EPYC).", "Our DFT code, r²SCAN single point with band energies (2 atoms, 10×10×10 k-mesh, bands at 4 k-points): 3 s on 4 vCPUs (AMD EPYC).", "Our DFT code, r²SCAN DFPT Γ-point phonons, permittivity and Born charges with their ground state (2 atoms, 432 k-points, further k-points of its own for the field's response): 5 s on 4 vCPUs (AMD EPYC).", "pydefect, finite-size charge corrections, 11 runs: 2 to 3 s each on 4 vCPUs (AMD EPYC), summing to 28 s.", "Its runs, timed or not, include those on the perfect crystal, and any on an element, but not those behind its hull of competing phases."]}}